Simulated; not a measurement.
{"material": "amorphous B₀.₈Si₀.₂O₁.₆ on monolayer MoS₂", "family": "amorphous insulators on monolayer channels", "design": {"channel": "MoS2", "host": "B", "guest": "Si", "share": 0.2, "nitrogen": 0}, "what": "one periodic stack of amorphous B₀.₈Si₀.₂O₁.₆ and monolayer MoS₂, with two interfaces", "formula": "Mo12B44H8O92S24Si11", "method": "A stack is periodic, with one perfect trigonal prismatic sheet of 12 formula units between the two faces of a film of the insulator. The film was melted and quenched alone by the learned potential PET-MAD, with every mass set to 25 u, and four hydrogens on each face, which extra anions balance (two H₂O in an oxide). Restraints kept it within 21 Å, the anions apart, and each hydrogen on an anion near its face. That potential, with D3's dispersion, laid the sheet on the film and set the stack's height. Then r²SCAN+rVV10 relaxed its atoms for up to about eight steps at Γ, and r²SCAN at one other k-point lined up the sheet and the film's middle by the potentials at their atoms. The insulator's edges are medians over 6 cells of the glass alone, which PET-MAD quenched and r²SCAN relaxed. They are from PBE0 with 1/ε∞ of exact exchange, in one snapshot of PET-MAD's zero-point and 300 K vibrations. The sheet is cut from the 2H crystal, as r²SCAN+rVV10 relaxes that. Its edges are the free sheet's in HSE06, each moved as spin–orbit coupling moves r²SCAN's. The code is our DFT code, but for the crystal, the spin–orbit shifts and the glass's ε∞, which are VASP's.", "check_against_measurements": {"summary": "This method failed its check, against 20 barriers for holes by photoemission on MoS₂ and WS₂ of one or more layers. A change of insulator was 1.31 eV off (root mean square), where 0.5 was allowed and predicting no change gives 1.28. The values were 1.0 eV off, and the worst, one each of TiO₂ and ZnO, 2.5 eV. Three changes of channel on silica were 0.95 eV off, against 0.57. Six conduction edges by internal photoemission were from 0.4 eV too low to 1.4 eV too high. These figures are from before hydrogen was tethered to the anions in the melt. The channel's gap, which the barrier for electrons subtracts, is unchecked, as are the density, the permittivity and the bonds.", "properties": {}}, "caveats": ["The barriers rest on the dipoles of the film's faces, which the potential and the assumed amount of hydrogen set, and the standard errors leave that out. The potential feels no long-range field, and nothing keeps a film unpolarised. So a stack's barriers are for the film's middle, between faces whose own can differ by 2 eV. An insulator that is grown on a sheet may meet it quite differently, and its screening of the sheet's gap isn't included.", "A stack has a gap if r²SCAN gives it over 0.3 eV at its one k-point. The others are averaged in, and the mean is unsound if they are the majority.", "By our own rule, a cell is partly crystallised if its cations' strongest Bragg peak is over half a perfect crystal's. Glassy ones have 0.15 to 0.4 of it, and some lie between.", "The hybrid's gaps of these glasses can miss those of real films by about 2 eV either way. Silica's is 9.9 eV against a measured 8.9 (Afanas'ev and Stesmans, 2000).", "The quick quench leaves defects in some films, such as molecules of water, or silicon with under four anions."], "this_stack": {"electron_barrier_ev": 3.927, "hole_barrier_ev": 4.367, "r2scan_gap_at_one_k_point_ev": 2.132}, "mean_of_all_stacks": {"electron_barrier_ev": 3.553, "hole_barrier_ev": 4.742, "percent_with_a_gap": 93.75}, "partly_crystallised": false, "strongest_bragg_peak_of_the_cations": 0.137, "closest_pair_across_without_hydrogen": {"atoms": "S–O", "angstrom": 3.14}, "hydrogens_on_no_anion": 0, "oxygens_with_two_or_more_hydrogens": 0, "silicons_with_under_four_anions": 0, "quench_ps": 14.7, "structure_from_learned_potential": {"lattice_angstrom": [[11.0, 0.0, 0.0], [-5.5, 9.526, 0.0], [0.0, 0.0, 28.362]], "sites_fractional": [["Mo", 0.1518, 0.6574, 0.0528], ["S", 0.819, 0.3242, 0.9982], ["S", 0.8187, 0.325, 0.1074], ["Mo", 0.3185, 0.9902, 0.0527], ["S", 0.9862, 0.6573, 0.9978], ["S", 0.9858, 0.6582, 0.1075], ["Mo", 0.153, 0.1566, 0.0527], ["S", 0.8186, 0.8229, 0.9978], ["S", 0.8198, 0.824, 0.1076], ["Mo", 0.319, 0.4895, 0.0532], ["S", 0.986, 0.1566, 0.9979], ["S", 0.9858, 0.1561, 0.1074], ["Mo", 0.4844, 0.8226, 0.0529], ["S", 0.1525, 0.4901, 0.9986], ["S", 0.151, 0.4902, 0.1075], ["Mo", 0.4861, 0.3239, 0.053], ["S", 0.153, 0.9908, 0.9977], ["S", 0.1524, 0.9905, 0.1075], ["Mo", 0.6529, 0.6567, 0.0528], ["S", 0.3194, 0.3239, 0.9982], ["S", 0.3189, 0.3229, 0.1079], ["Mo", 0.819, 0.9894, 0.0526], ["S", 0.4855, 0.656, 0.9984], ["S", 0.4862, 0.6568, 0.1076], ["Mo", 0.6517, 0.1569, 0.0527], ["S", 0.3185, 0.8232, 0.9979], ["S", 0.3179, 0.824, 0.1077], ["Mo", 0.8193, 0.4917, 0.0527], ["S", 0.4856, 0.1571, 0.9981], ["S", 0.4852, 0.1568, 0.1076], ["Mo", 0.9862, 0.8239, 0.0525], ["S", 0.6526, 0.4906, 0.998], ["S", 0.653, 0.4912, 0.1078], ["Mo", 0.9853, 0.3231, 0.0528], ["S", 0.6515, 0.9892, 0.9981], ["S", 0.6519, 0.99, 0.1075], ["B", 0.4684, 0.7758, 0.7246], ["O", 0.3652, 0.2272, 0.8867], ["B", 0.7056, 0.033, 0.2422], ["B", 0.934, 0.2728, 0.2192], ["O", 0.3974, 0.6593, 0.4056], ["B", 0.5169, 0.4635, 0.7351], ["O", 0.2903, 0.397, 0.3605], ["O", 0.428, 0.1818, 0.6532], ["B", 0.4874, 0.2939, 0.3209], ["B", 0.5987, 0.0577, 0.5432], ["O", 0.2855, 0.208, 0.527], ["Si", 0.3933, 0.3708, 0.3943], ["O", 0.046, 0.8231, 0.3945], ["O", 0.6585, 0.141, 0.8954], ["O", 0.4327, 0.2674, 0.3658], ["O", 0.2254, 0.975, 0.5466], ["B", 0.5595, 0.5394, 0.5172], ["O", 0.5704, 0.8254, 0.3531], ["O", 0.0265, 0.7762, 0.8006], ["B", 0.6703, 0.9233, 0.3833], ["O", 0.6221, 0.5935, 0.5593], ["O", 0.1553, 0.4884, 0.6626], ["O", 0.2877, 0.9682, 0.2365], ["B", 0.987, 0.7604, 0.5273], ["O", 0.2609, 0.5178, 0.2086], ["O", 0.3396, 0.6171, 0.6084], ["O", 0.0452, 0.142, 0.839], ["O", 0.9431, 0.8023, 0.5657], ["O", 0.7946, 0.1723, 0.2079], ["B", 0.4354, 0.5896, 0.8875], ["O", 0.7036, 0.6647, 0.6362], ["O", 0.7737, 0.1136, 0.7015], ["O", 0.2579, 0.479, 0.7933], ["O", 0.2825, 0.8025, 0.5637], ["O", 0.1913, 0.6086, 0.4636], ["B", 0.0232, 0.2301, 0.8681], ["B", 0.8402, 0.2098, 0.5792], ["B", 0.1935, 0.0797, 0.5444], ["O", 0.8649, 0.9257, 0.2962], ["O", 0.2494, 0.956, 0.3302], ["O", 0.9412, 0.3827, 0.7059], ["B", 0.1496, 0.6896, 0.5637], ["Si", 0.7218, 0.8214, 0.6327], ["O", 0.9288, 0.2345, 0.5425], ["O", 0.0762, 0.5203, 0.8875], ["O", 0.9482, 0.8613, 0.8793], ["O", 0.7155, 0.6744, 0.2998], ["Si", 0.1624, 0.8172, 0.3604], ["B", 0.9519, 0.9285, 0.5741], ["O", 0.5774, 0.9095, 0.7293], ["Si", 0.1345, 0.4111, 0.2411], ["B", 0.7073, 0.5448, 0.3061], ["O", 0.3871, 0.7102, 0.7632], ["O", 0.5962, 0.5733, 0.765], ["O", 0.4478, 0.472, 0.8867], ["O", 0.0476, 0.6797, 0.5333], ["O", 0.6963, 0.1375, 0.5761], ["Si", 0.3184, 0.7282, 0.4335], ["O", 0.682, 0.902, 0.2207], ["O", 0.6529, 0.9365, 0.4299], ["O", 0.8475, 0.9314, 0.5989], ["O", 0.6506, 0.5626, 0.4808], ["O", 0.8382, 0.6742, 0.7451], ["B", 0.0183, 0.3292, 0.5109], ["B", 0.9543, 0.0379, 0.8129], ["O", 0.5804, 0.4291, 0.3076], ["B", 0.2848, 0.4795, 0.3265], ["B", 0.9454, 0.5006, 0.8818], ["O", 0.9821, 0.4101, 0.2313], ["O", 0.9707, 0.581, 0.439], ["B", 0.8073, 0.0007, 0.3146], ["Si", 0.2847, 0.052, 0.2828], ["B", 0.1799, 0.9139, 0.7016], ["O", 0.7497, 0.8903, 0.6846], ["O", 0.4237, 0.7581, 0.2097], ["Si", 0.8247, 0.2577, 0.6731], ["O", 0.4658, 0.0356, 0.5492], ["O", 0.3748, 0.4065, 0.7393], ["B", 0.956, 0.6601, 0.3084], ["O", 0.1478, 0.5596, 0.7404], ["B", 0.0468, 0.5358, 0.4642], ["B", 0.7018, 0.9715, 0.705], ["O", 0.6413, 0.0145, 0.5045], ["B", 0.2021, 0.5599, 0.6219], ["O", 0.1404, 0.3418, 0.8859], ["O", 0.7833, 0.6495, 0.4117], ["O", 0.9767, 0.4118, 0.4877], ["B", 0.6547, 0.5734, 0.4328], ["O", 0.3082, 0.298, 0.4416], ["O", 0.5729, 0.8009, 0.6133], ["B", 0.1744, 0.4801, 0.89], ["O", 0.8244, 0.3739, 0.8812], ["O", 0.1428, 0.3364, 0.5003], ["Si", 0.9413, 0.7102, 0.4329], ["O", 0.2507, 0.0546, 0.7168], ["O", 0.418, 0.4776, 0.512], ["O", 0.8291, 0.5381, 0.3096], ["Si", 0.2846, 0.3302, 0.4956], ["O", 0.1131, 0.5765, 0.5921], ["Si", 0.9201, 0.7301, 0.8459], ["O", 0.0638, 0.0531, 0.5595], ["B", 0.4515, 0.7009, 0.3612], ["O", 0.7965, 0.0095, 0.3627], ["B", 0.5718, 0.9318, 0.4671], ["O", 0.0417, 0.2448, 0.2213], ["Si", 0.5768, 0.327, 0.6599], ["B", 0.6432, 0.5595, 0.6033], ["B", 0.398, 0.6232, 0.2149], ["O", 0.179, 0.113, 0.2774], ["B", 0.4495, 0.7094, 0.6352], ["O", 0.4332, 0.7022, 0.6832], ["B", 0.2656, 0.5835, 0.7638], ["O", 0.0685, 0.7982, 0.7176], ["O", 0.3827, 0.6198, 0.3229], ["O", 0.5497, 0.7194, 0.8829], ["O", 0.8739, 0.9461, 0.7859], ["O", 0.0751, 0.6738, 0.3281], ["B", 0.3823, 0.3439, 0.8643], ["O", 0.9622, 0.7817, 0.2921], ["O", 0.2578, 0.9278, 0.6604], ["O", 0.429, 0.8485, 0.4688], ["O", 0.56, 0.0022, 0.2349], ["O", 0.8952, 0.2583, 0.6229], ["B", 0.0799, 0.4765, 0.7023], ["O", 0.9344, 0.6178, 0.878], ["O", 0.6965, 0.2868, 0.6661], ["B", 0.3276, 0.9397, 0.5525], ["B", 0.793, 0.2375, 0.885], ["O", 0.3092, 0.584, 0.896], ["B", 0.9784, 0.7528, 0.7551], ["O", 0.6032, 0.4232, 0.6136], ["O", 0.5394, 0.515, 0.4046], ["O", 0.3461, 0.3306, 0.8179], ["O", 0.4948, 0.5864, 0.2255], ["O", 0.958, 0.788, 0.483], ["B", 0.5455, 0.8767, 0.2192], ["O", 0.4419, 0.1902, 0.2887], ["B", 0.7338, 0.6386, 0.7776], ["O", 0.1764, 0.421, 0.2951], ["O", 0.8883, 0.1937, 0.8767], ["B", 0.3273, 0.4073, 0.7844], ["O", 0.577, 0.4135, 0.7055], ["O", 0.7616, 0.6618, 0.825], ["O", 0.77, 0.0752, 0.286], ["B", 0.3264, 0.0695, 0.675], ["B", 0.8447, 0.7939, 0.2963], ["O", 0.271, 0.8001, 0.3938], ["H", 0.734, 0.2119, 0.2036], ["H", 0.0792, 0.0504, 0.2795], ["H", 0.3773, 0.9726, 0.2322], ["H", 0.585, 0.6646, 0.2343], ["H", 0.4014, 0.2464, 0.9183], ["H", 0.6307, 0.7147, 0.8724], ["H", 0.0121, 0.8831, 0.9052], ["H", 0.6406, 0.0459, 0.8953]]}, "structure_after_r2scan": {"lattice_angstrom": [[11.0, 0.0, 0.0], [-5.5, 9.526, 0.0], [0.0, 0.0, 28.362]], "sites_fractional": [["Mo", 0.1415, 0.6436, 0.0499], ["S", 0.8093, 0.3104, 0.9952], ["S", 0.8077, 0.3096, 0.1051], ["Mo", 0.3082, 0.9766, 0.0499], ["S", 0.9746, 0.6433, 0.9948], ["S", 0.9749, 0.6437, 0.105], ["Mo", 0.1418, 0.1433, 0.0501], ["S", 0.8081, 0.8097, 0.9947], ["S", 0.8085, 0.8102, 0.1051], ["Mo", 0.308, 0.4762, 0.0502], ["S", 0.975, 0.1432, 0.9949], ["S", 0.9748, 0.1427, 0.105], ["Mo", 0.4743, 0.8098, 0.0499], ["S", 0.1416, 0.4764, 0.9951], ["S", 0.1412, 0.477, 0.105], ["Mo", 0.4751, 0.3103, 0.0499], ["S", 0.1418, 0.9768, 0.9948], ["S", 0.1416, 0.9765, 0.105], ["Mo", 0.6422, 0.6433, 0.05], ["S", 0.308, 0.31, 0.995], ["S", 0.3084, 0.3097, 0.1052], ["Mo", 0.8079, 0.9762, 0.0498], ["S", 0.475, 0.6431, 0.9956], ["S", 0.4753, 0.6431, 0.1049], ["Mo", 0.6414, 0.1432, 0.0497], ["S", 0.3081, 0.8099, 0.9947], ["S", 0.3078, 0.8101, 0.105], ["Mo", 0.8082, 0.4768, 0.05], ["S", 0.4747, 0.1436, 0.9947], ["S", 0.475, 0.1434, 0.1049], ["Mo", 0.9748, 0.8102, 0.0499], ["S", 0.642, 0.4769, 0.9947], ["S", 0.6416, 0.4766, 0.1051], ["Mo", 0.9749, 0.3097, 0.0502], ["S", 0.6412, 0.9763, 0.9946], ["S", 0.6408, 0.9761, 0.1046], ["B", 0.4615, 0.7956, 0.7246], ["O", 0.2955, 0.1683, 0.8762], ["B", 0.6797, 0.9884, 0.2399], ["B", 0.9195, 0.2271, 0.2187], ["O", 0.3607, 0.6368, 0.4049], ["B", 0.5603, 0.483, 0.7442], ["O", 0.2882, 0.381, 0.3578], ["O", 0.4337, 0.2365, 0.6576], ["B", 0.5025, 0.2881, 0.3261], ["B", 0.5928, 0.0522, 0.5443], ["O", 0.2824, 0.202, 0.5261], ["Si", 0.3942, 0.3706, 0.3948], ["O", 0.0409, 0.8225, 0.4039], ["O", 0.6941, 0.2581, 0.8875], ["O", 0.4459, 0.2711, 0.3707], ["O", 0.2179, 0.9668, 0.544], ["B", 0.5459, 0.5442, 0.5201], ["O", 0.54, 0.8113, 0.3553], ["O", 0.0662, 0.8452, 0.7904], ["B", 0.649, 0.9058, 0.3834], ["O", 0.6105, 0.6101, 0.561], ["O", 0.1642, 0.4792, 0.6674], ["O", 0.2844, 0.9418, 0.2513], ["B", 0.979, 0.7547, 0.5353], ["O", 0.2547, 0.4593, 0.2083], ["O", 0.3438, 0.616, 0.6119], ["O", 0.0289, 0.1751, 0.8254], ["O", 0.9381, 0.8042, 0.5727], ["O", 0.7816, 0.1282, 0.2057], ["B", 0.4656, 0.5478, 0.8888], ["O", 0.695, 0.6895, 0.6378], ["O", 0.7678, 0.1347, 0.7097], ["O", 0.2548, 0.4711, 0.7854], ["O", 0.2747, 0.8019, 0.5723], ["O", 0.1792, 0.6021, 0.4707], ["B", 0.0244, 0.2697, 0.8565], ["B", 0.8339, 0.1998, 0.5819], ["B", 0.1885, 0.0737, 0.5429], ["O", 0.8611, 0.9126, 0.295], ["O", 0.2499, 0.9691, 0.3432], ["O", 0.939, 0.401, 0.7032], ["B", 0.1432, 0.6862, 0.5721], ["Si", 0.7151, 0.8455, 0.6316], ["O", 0.9263, 0.2253, 0.5464], ["O", 0.1497, 0.5743, 0.8791], ["O", 0.0168, 0.9352, 0.8729], ["O", 0.7264, 0.6623, 0.3015], ["Si", 0.1669, 0.8275, 0.3723], ["B", 0.9467, 0.9323, 0.5751], ["O", 0.5787, 0.9197, 0.7345], ["Si", 0.1213, 0.368, 0.2409], ["B", 0.7258, 0.5377, 0.3103], ["O", 0.3889, 0.7091, 0.7615], ["O", 0.6312, 0.5561, 0.7839], ["O", 0.4437, 0.4143, 0.8843], ["O", 0.0378, 0.6728, 0.5431], ["O", 0.6904, 0.131, 0.5775], ["Si", 0.3088, 0.7168, 0.4403], ["O", 0.66, 0.8562, 0.2208], ["O", 0.6415, 0.9305, 0.43], ["O", 0.8412, 0.9442, 0.5959], ["O", 0.6337, 0.5632, 0.4832], ["O", 0.8535, 0.6962, 0.7489], ["B", 0.0098, 0.3179, 0.5133], ["B", 0.9384, 0.0626, 0.803], ["O", 0.6034, 0.4175, 0.3115], ["B", 0.2707, 0.4611, 0.3257], ["B", 0.0327, 0.5854, 0.8771], ["O", 0.9741, 0.3692, 0.2243], ["O", 0.9593, 0.5736, 0.4452], ["B", 0.7876, 0.9717, 0.3133], ["Si", 0.2919, 0.0472, 0.292], ["B", 0.1673, 0.9646, 0.6934], ["O", 0.7481, 0.9213, 0.6821], ["O", 0.4025, 0.7053, 0.2098], ["Si", 0.8207, 0.2664, 0.6744], ["O", 0.4588, 0.0273, 0.5505], ["O", 0.4213, 0.4432, 0.7412], ["B", 0.974, 0.6657, 0.3166], ["O", 0.1453, 0.5682, 0.7407], ["B", 0.0352, 0.5271, 0.4698], ["B", 0.6997, 0.9918, 0.7089], ["O", 0.6364, 0.013, 0.5049], ["B", 0.2066, 0.5547, 0.6269], ["O", 0.147, 0.3546, 0.8793], ["O", 0.7772, 0.6469, 0.4165], ["O", 0.9653, 0.4016, 0.4924], ["B", 0.6449, 0.5749, 0.4352], ["O", 0.3092, 0.3028, 0.4425], ["O", 0.5658, 0.824, 0.6127], ["B", 0.2157, 0.4988, 0.8841], ["O", 0.8975, 0.4765, 0.8823], ["O", 0.1321, 0.3242, 0.4998], ["Si", 0.9317, 0.7042, 0.4399], ["O", 0.2463, 0.095, 0.716], ["O", 0.4035, 0.4725, 0.5169], ["O", 0.8512, 0.5397, 0.3171], ["Si", 0.2779, 0.3257, 0.4965], ["O", 0.1127, 0.5739, 0.6006], ["Si", 0.9922, 0.8011, 0.8426], ["O", 0.0604, 0.0512, 0.5581], ["B", 0.4228, 0.6845, 0.3617], ["O", 0.7754, 0.9778, 0.3614], ["B", 0.567, 0.9186, 0.4699], ["O", 0.0225, 0.1952, 0.2285], ["Si", 0.5954, 0.3612, 0.662], ["B", 0.6432, 0.585, 0.6047], ["B", 0.3878, 0.5736, 0.2144], ["O", 0.1974, 0.1188, 0.281], ["B", 0.4418, 0.7336, 0.6345], ["O", 0.4113, 0.7541, 0.6798], ["B", 0.2655, 0.585, 0.7611], ["O", 0.0546, 0.845, 0.7064], ["O", 0.362, 0.6031, 0.3227], ["O", 0.5956, 0.661, 0.8916], ["O", 0.8605, 0.9592, 0.7796], ["O", 0.0923, 0.6855, 0.339], ["B", 0.3537, 0.3015, 0.8576], ["O", 0.9757, 0.783, 0.2982], ["O", 0.24, 0.9934, 0.6503], ["O", 0.4309, 0.8161, 0.477], ["O", 0.536, 0.9569, 0.2292], ["O", 0.8868, 0.2455, 0.6262], ["B", 0.0801, 0.4813, 0.7031], ["O", 0.0548, 0.7173, 0.8706], ["O", 0.6929, 0.2923, 0.6623], ["B", 0.3202, 0.9348, 0.5551], ["B", 0.8336, 0.3342, 0.878], ["O", 0.3553, 0.5733, 0.8925], ["B", 0.9916, 0.7983, 0.7496], ["O", 0.6244, 0.4561, 0.6155], ["O", 0.5337, 0.522, 0.405], ["O", 0.3298, 0.3142, 0.8114], ["O", 0.493, 0.5484, 0.2246], ["O", 0.9451, 0.7757, 0.4909], ["B", 0.5224, 0.8281, 0.2175], ["O", 0.4531, 0.1788, 0.2959], ["B", 0.7707, 0.6507, 0.7883], ["O", 0.1592, 0.3994, 0.2953], ["O", 0.9, 0.2641, 0.862], ["B", 0.3375, 0.4114, 0.7804], ["O", 0.6244, 0.4506, 0.7098], ["O", 0.8242, 0.6959, 0.8328], ["O", 0.7353, 0.0336, 0.2847], ["B", 0.321, 0.1233, 0.6734], ["B", 0.8523, 0.7858, 0.2982], ["O", 0.2746, 0.8164, 0.4082], ["H", 0.7262, 0.1683, 0.1941], ["H", 0.0978, 0.0623, 0.2759], ["H", 0.3732, 0.9483, 0.2428], ["H", 0.5814, 0.6325, 0.231], ["H", 0.3267, 0.1712, 0.9083], ["H", 0.67, 0.6446, 0.8814], ["H", 0.1135, 0.0087, 0.8793], ["H", 0.6578, 0.1589, 0.8834]]}, "definitions": "The barrier for holes is the channel's valence edge less the insulator's, and that for electrons is the insulator's conduction edge less the channel's. By our own rule, the glass's valence edge passes over one filled level for every 20 anions, which in oxides usually puts it 0.2 to 0.7 eV under the highest, and with nitrogen can put it further. Its conduction edge passes over up to as many empty levels that are spread over fewer than ten atoms.", "run_times": ["r²SCAN and HSE06 on the channel in our DFT code, 2 runs (3 to 12 atoms): 8 to 30 s each on 16 vCPUs (AMD EPYC, Intel Xeon).", "melt, quench and vibrations of the glass with PET-MAD, 6 runs (130 atoms): 3,027 to 3,882 s each on 4 vCPUs (AMD EPYC).", "r²SCAN relaxation of the glass in our DFT code, 6 runs (130 atoms): 197 to 810 s each on 16 vCPUs (AMD EPYC, Intel Xeon).", "levels of the glass in our DFT code, once with HSE06 and twice with dielectric-dependent PBE0, 6 runs (130 atoms): 247 to 446 s each on 16 vCPUs (AMD EPYC).", "melt and quench of the film with PET-MAD, 16 runs (155 atoms): 1,628 to 8,226 s each on 4 vCPUs (AMD EPYC, Intel Xeon).", "relaxation of the sheet on the film with PET-MAD and D3, 16 runs (191 atoms): 598 to 1,290 s each on 4 vCPUs (AMD EPYC).", "r²SCAN+rVV10 relaxation of the stack in our DFT code, 16 runs (191 atoms): 66 to 151 s each on 16 vCPUs (AMD EPYC, Intel Xeon)."]}